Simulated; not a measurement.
{"formula": "Zr2Ni12P7", "space_group": "P-6", "property": "Bader charges", "method": {"name": "r²SCAN, with Bader's analysis of the density", "program": "our DFT code", "known_error": "In our tests on over 100 crystals, our DFT code's and VASP's mean charges of an element differed by 0.01 e in the median, and by about 0.3 e at most, in perchlorates, where our DFT code's match a calculation with all the electrons."}, "notes": ["Sites are numbered by element in the order of the structure's list, and are given only where an element's atoms differ by 0.05 e or more.", "A Bader charge is not an oxidation state: in a salt it's usually smaller, and in an alloy it also counts how the atoms share the space.", "Our own script averages the atoms' charges, and gives any maximum of the density on a bond between two like atoms of a non-metal or metalloid to those atoms.", "Electrons between the atoms, as in an electride, count as an atom's unless the density has a maximum there."], "structure": {"cell": {"a": 8.934, "c": 3.571}, "sites": [["Zr", "1a", 0, 0, 0], ["Zr", "1d", "1/3", "2/3", 0.5], ["Ni", "3j", 0.1001, 0.395, 0], ["Ni", "3j", 0.3903, 0.214, 0], ["Ni", "3k", 0.0539, 0.7685, 0.5], ["Ni", "3k", 0.5392, 0.1144, 0.5], ["P", "1e", "2/3", "1/3", 0], ["P", "3j", 0.0791, 0.6276, 0], ["P", "3k", 0.2568, 0.0422, 0.5]], "relaxed_in": "r²SCAN", "starting_structure": "a measured one from the Crystallography Open Database"}, "values": {"mean_charges_e": {"Zr": 1.71, "Ni": 0.1, "P": -0.66}, "charges_of_unlike_sites_e": {"Ni1": 0.01, "Ni2": 0.08, "Ni3": 0.01, "Ni4": 0.32, "P1": -0.41, "P2": -0.69, "P3": -0.72}, "mean_basin_volumes_Å3": {"Zr": 13.0, "Ni": 10.3, "P": 14.0}}, "ground_state": {"method": "r²SCAN", "program": "our DFT code", "energy_above_hull_meV_per_atom": 1, "magnetic_order": "none"}, "run_times": {"this_property": ["Our DFT code, r²SCAN single point with Bader charges (21 atoms, 504 k-points): 41 s on 16 vCPUs (AMD EPYC)."]}}